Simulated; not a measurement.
{"title": "H₂S breaking the last Si–N back bond of (*N)SiF₃, on β-Si₃N₄(0001) with 6.0 NH₂ and 6.0 NH per nm² (after 2 HF)", "sort": "cleavage of the last back bond", "process": "chemical etching, by neutral molecules or atoms in a vacuum, with no ions, light or solvent", "equation": "(*N)SiF₃ + H₂S(g) → *NH + SiF₃(SH)(g)", "notation": "A star marks an atom that is bound to the rest of the solid, a dot a dangling bond, and (g) one molecule or atom in the gas.", "surface": "β-Si₃N₄(0001) with 6.0 NH₂ and 6.0 NH per nm². On the reacting Si atom, F took the place of NH₂. The surface had already been through (*N)₂(*NH)SiF + HF(g) → (*N)₂SiF₂···*NH₂. Then came (*N)₂SiF₂ + HF(g) → (*N)SiF₃ + *NH. Each earlier step gave the lowest such product that a search found, whatever its barrier. In the form from which the energies count, the reacting atom also has a dative bond (Si85–N148), which the step's equation leaves out.", "molecules": ["H₂S, hydrogen sulfide"], "series": [{"series": "A molecule breaks one of a surface atom's bonds (the proton's relay: none; the surface: β-Si₃N₄(0001) with 6.0 NH₂ and 6.0 NH per nm²; the site: 1; the bond: to *N (a back bond); the atom's end groups: F₃; the atom's bonds to the solid: 1; the earlier steps: 2 × HF)", "what_changes": "the etchant", "here": "H₂S"}, {"series": "A molecule breaks one of a surface atom's bonds (the etchant: H₂S; the proton's relay: none; the atom's end groups: F₃; the atom's bonds to the solid: 1; the earlier steps: 2 × HF; the kind of bond: one to the solid)", "what_changes": "the surface and its site", "here": "β-Si₃N₄(0001) with 6.0 NH₂ and 6.0 NH per nm²; site 1; (*N)SiF₃; bond to *N (a back bond)"}, {"series": "A molecule breaks one of a surface atom's bonds (the etchant: H₂S; the proton's relay: none; the surface: β-Si₃N₄(0001) with 6.0 NH₂ and 6.0 NH per nm²; the site: 1; the atom's end groups at first: F; the kind of bond: one to the solid; the earlier steps' gas: HF)", "what_changes": "the number of earlier steps on that atom", "here": "2, (*N)SiF₃, bond to *N (a back bond)"}], "method": {"slab": "The slab was cut from the bulk crystal, with five atomic planes. Its lowest layers are held at the bulk's places, and their cut bonds are capped with H. Its top was annealed with the learned potential PET-MAD-S 1.6, and r²SCAN+rVV10 then chose among several forms. For this record DFT relaxed all but the 60 held atoms of the slab's 161 (Si₄₅N₆₈H₄₅F₃), in a periodic cell of 13.16 by 13.16 Å at 120° (1.50 nm²) that is 25 Å high. The cell's sides and the held atoms' places were set beforehand, with our DFT code, another plane-wave PAW code.", "dft": "Plane-wave PAW DFT in VASP 6.6.1, with a cutoff of 500 eV, the Γ point alone, Gaussian smearing of 0.01 eV and a dipole correction. Each gas is one molecule in a box, at the same cutoff. The PAW datasets are VASP's F_GW_new, H_GW, N_GW_new, S_h and Si, whose projectors are applied in real space on slabs. Structures were converged on r²SCAN+rVV10's own forces, to 0.03 eV/Å unless a doubt says otherwise, by our optimiser, in which a learned potential only chooses the next point. Each energy is then a single point from a fresh start, with its total moment held at a whole number. Where a closed shell on a slab had orbitals that polarise easily, or a narrow gap, a start with opposed moments was tried too, and a triplet if that won, if the gap was narrow or, in r²SCAN+rVV10, if one atom had filled and empty levels close together. A molecule with a small gap was tried at other total moments. Other methods began from r²SCAN+rVV10's moments, and on a slab kept an open shell's total. The lowest state is given, and that search can miss a lower one. The values in HSE06-D3(BJ), rev-vdW-DF2 and RPBE are such single points on r²SCAN+rVV10's structures, and not those methods' own minima or saddles. RPBE has no dispersion term, so can put a state that dispersion binds, as it does a large adsorbed molecule, far too high. Short launches in RPBE start each run, seed its spins, and print the charges of r²SCAN+rVV10's orbitals, which they then hold still. Their energies and forces, of which VASP can warn, aren't used. HSE06's exact exchange is on VASP's coarser grid (PRECFOCK = Fast), which by an estimate puts about 1% of such cases off by 0.02 to 0.05 eV, or over 10% of a small value.", "search": "Paths were searched with the potential PET-MAD (PET-MAD-S 1.6, learned from r²SCAN without spin), with D3(BJ) added. From 1 choice of reacting atoms it relaxed 178 poses with the bonds half made, tried to climb from 26 of them to saddles, and drove the bonds from 16 other starts, and found 35 paths, repeats included. 5 of the lowest paths were then tried in DFT. The record gives one that runs downhill from the gas if there is one, and otherwise the lowest, preferring those without side reactions. Each saddle has a negative curvature in DFT, and was followed down on both sides. A lower path, or another reaction altogether, may exist. Any barrier between the gas and the path's start wasn't searched for in DFT. Beside those counts, a second search from 27 new starts, with another learned potential, offered DFT two further paths. The lowest product was also sought by a second search, from new starts.", "clusters": "A value “on a cluster” is the slab's in HSE06-D3(BJ), plus the named method's less HSE06-D3(BJ)'s on H10F3N3SSi3, which is cut from each structure around the reacting atoms, with H on its 4 cut bonds. A gas is its own cluster. Those runs are PySCF's, all-electron and scalar-relativistic (X2C), with density fitting and no counterpoise correction. The functionals are in x2c-TZVPPall with added diffuse functions, and the VV10 and rVV10 terms are evaluated on densities that were converged without them. CCSD(T) is on restricted Hartree–Fock orbitals in x2c-TZVPPall, with a frozen core, and without the empty natural orbitals that MP2 and HSE06 hardly fill. MP2 adds those orbitals and the step to x2c-QZVPPall with diffuse functions, without extrapolating. Whatever the cluster leaves out, such as most of a molecule's binding by dispersion, stays the hybrid's. As a test of the cut, the change from r²SCAN+rVV10 to HSE06-D3(BJ) in the barrier differs by 0.03 eV between cluster and slab, or 3% of that value. In six steps of deposition, ωB97M-V's values on a cluster lay a mean 0.07 eV (6%) from its values on the whole slab in our DFT code, mostly binding more, and 0.19 eV (25%) for one adsorption.", "zero_point_terms": "They are harmonic, from the vibrations of 10 atoms at and around the reacting bonds, with all the others held. DFT's are from central differences of 0.03 Å, which soften the turning of an X–H, so that a free H₂'s or HF's reads up to about 200i cm⁻¹. "}, "known_errors": ["Where 17 saddles from the same search were set against experiments, mostly for small molecules on silicon and metals, r²SCAN+rVV10's energy from the gas was off by 0.38 eV on average (70% of their mean size), and too low in 16. Against seven measured activation energies of eliminations from silanes, halodisilanes and germanes in the gas, r²SCAN+rVV10 with zero-point terms was off by 0.18 eV on average (8%), and missed our mark on the changes between like reactions (0.28 eV off, or about 100% of their mean size). On those molecules ωB97M-V (7%) and CCSD(T) (5%) met our marks. The highest step of one atom's removal didn't predict the measured activation energies of eight whole etches of Si and SiO₂, and missed our mark. Three of those, all by halogens or their atoms, had a stage for which no path to a stable product was found, and the other five were off by 0.8 eV on average (about 80%). These checks, and any counts of repeated searches, are from calculations in our DFT code, another code. The quickest 26 of 28 steps that were searched afresh in both codes had the same sort of outcome, though in one a search found only a part of the path. Their r²SCAN+rVV10 barriers and other energies differed by a mean 0.018 eV (under 2%), and by at most 0.05 eV but for two reaction energies (0.13 and 0.28 eV), whose searches probably found different products. The other 2 weren't compared.", "In a random 44 steps with a whole barrier, a harder search from another seed moved that by a mean 0.04 eV (3%), and lowered no highest saddle by over 0.05 eV, but in two it found only a barrier 0.3 or 0.5 eV (5 or 48%) higher. Of eight with a partial or stray path, it lowered one by 1.05 eV (75% of those barriers' mean). Of 11 with no barrier, it gave a saddle in one. ", "Energies are electronic ones, extrapolated to no smearing, with no zero-point, thermal or entropy terms and no spin–orbit coupling. They hold for this slab and coverage, and the slab's size wasn't varied for this case.", "A surface that earlier steps prepared may not be in its lowest form. "], "doubts": ["The crystal's own narrow channels run straight through the slab, to its held back.", "Some of these results are doubtful; see the notes after them."], "reacting_bonds": {"mechanism_searched": "The reacting Si atom gains SH, and the N atom from which it parts gains H.", "site_and_mechanism": "directly", "bonds_to_form": ["Si85–S162", "N94–H163"], "bonds_to_break": ["S162–H163", "Si85–N94"]}, "outcome": "One saddle was found on the path.", "values": [{"quantity": "barrier", "definition": "The energy of the saddle less that of the adsorbed complex. The path itself starts 0.18 eV above the latter, and no barrier between those two was calculated.", "eV": {"r²SCAN+rVV10": 1.21, "CCSD(T) on a cluster": 1.42, "HSE06-D3(BJ)": 1.23, "rev-vdW-DF2": 1.12, "RPBE": 1.46, "ωB97M-V on a cluster": 1.4}, "agreement": "The slab's 3 methods with dispersion span 0.11 eV, or 9% of r²SCAN+rVV10's value.", "zero_point_term_to_add_eV": {"r²SCAN+rVV10": -0.07}}, {"quantity": "saddle's energy from the gas", "definition": "The energy of the saddle less that of the reactants apart. It's negative where the saddle lies below the gas's level.", "eV": {"r²SCAN+rVV10": 0.83, "CCSD(T) on a cluster": 1.07, "HSE06-D3(BJ)": 0.84, "rev-vdW-DF2": 0.79, "RPBE": 1.49, "ωB97M-V on a cluster": 1.05}, "agreement": "The slab's 3 methods with dispersion agree on the sign, and span 0.05 eV, or 6% of r²SCAN+rVV10's value. RPBE, without dispersion, has the same sign as r²SCAN+rVV10.", "zero_point_term_to_add_eV": {"r²SCAN+rVV10": -0.01}}, {"quantity": "reverse barrier", "definition": "The energy of the saddle less that of the path's end.", "eV": {"r²SCAN+rVV10": 1.28, "CCSD(T) on a cluster": 1.47, "HSE06-D3(BJ)": 1.35, "rev-vdW-DF2": 1.2, "RPBE": 1.6, "ωB97M-V on a cluster": 1.47}, "agreement": "The slab's 3 methods with dispersion span 0.15 eV, or 12% of r²SCAN+rVV10's value.", "zero_point_term_to_add_eV": {"r²SCAN+rVV10": -0.16}}, {"quantity": "largest rise", "definition": "Each method's own largest rise from one state to a later one, between the reactants and the products, among the states that it calculated. In r²SCAN+rVV10 it's from the adsorbed complex to the saddle.", "eV": {"r²SCAN+rVV10": 1.21, "CCSD(T) on a cluster": 1.42, "HSE06-D3(BJ)": 1.23, "rev-vdW-DF2": 1.12, "RPBE": 1.49, "ωB97M-V on a cluster": 1.4}, "agreement": "The slab's 3 methods with dispersion span 0.11 eV, or 9% of r²SCAN+rVV10's value.", "zero_point_term_to_add_eV": {"r²SCAN+rVV10": -0.07}}, {"quantity": "adsorption energy", "definition": "The energy of the adsorbed complex less that of the reactants apart. It's negative where the gas binds, before it reacts. Only places near the reacting sites were searched.", "eV": {"r²SCAN+rVV10": -0.37, "CCSD(T) on a cluster": -0.35, "HSE06-D3(BJ)": -0.4, "rev-vdW-DF2": -0.33, "RPBE": 0.03, "ωB97M-V on a cluster": -0.35}, "agreement": "The slab's 3 methods with dispersion agree on the sign, and span 0.07 eV, or 19% of r²SCAN+rVV10's value.", "zero_point_term_to_add_eV": {"r²SCAN+rVV10": 0.06}}, {"quantity": "reaction energy", "definition": "The energy of the products apart less that of the reactants apart. It's negative where the step releases energy. The surface after was relaxed from this path's end, and may not be in its lowest form.", "eV": {"r²SCAN+rVV10": 0.39, "CCSD(T) on a cluster": 0.38, "HSE06-D3(BJ)": 0.37, "rev-vdW-DF2": 0.33, "RPBE": -0.24, "ωB97M-V on a cluster": 0.43}, "agreement": "The slab's 3 methods with dispersion agree on the sign, and span 0.06 eV, or 15% of r²SCAN+rVV10's value. RPBE, without dispersion, has the opposite sign to r²SCAN+rVV10.", "zero_point_term_to_add_eV": {"r²SCAN+rVV10": 0.11}}, {"quantity": "reaction energy before anything leaves", "definition": "The energy of the path's end less that of the reactants apart.", "eV": {"r²SCAN+rVV10": -0.44, "CCSD(T) on a cluster": -0.4, "HSE06-D3(BJ)": -0.51, "rev-vdW-DF2": -0.41, "RPBE": -0.11, "ωB97M-V on a cluster": -0.41}, "agreement": "The slab's 3 methods with dispersion agree on the sign, and span 0.10 eV, or 23% of r²SCAN+rVV10's value. RPBE, without dispersion, has the same sign as r²SCAN+rVV10.", "zero_point_term_to_add_eV": {"r²SCAN+rVV10": 0.15}}, {"quantity": "desorption energy of what leaves", "definition": "The energy of the products apart less that of the path's end. It includes the surface's relaxation afterwards, and no barrier to it was searched for.", "eV": {"r²SCAN+rVV10": 0.83, "CCSD(T) on a cluster": 0.78, "HSE06-D3(BJ)": 0.88, "rev-vdW-DF2": 0.74, "RPBE": -0.13, "ωB97M-V on a cluster": 0.85}, "agreement": "The slab's 3 methods with dispersion agree on the sign, and span 0.14 eV, or 17% of r²SCAN+rVV10's value. RPBE, without dispersion, has the opposite sign to r²SCAN+rVV10.", "zero_point_term_to_add_eV": {"r²SCAN+rVV10": -0.04}}], "rate_constants": {"about": "log₁₀ of rates in s⁻¹ over one saddle at one site, by harmonic transition-state theory. Each takes its method's energies, and r²SCAN+rVV10's quantum vibrations of the atoms that the zero-point terms cover, with those under 50 cm⁻¹ raised to that. The spread is that of the methods with dispersion. It isn't the whole error, since tunnelling, other paths, anharmonic motion and the other atoms' entropy are left out. None is given where a barrier is too low for the theory, or from a molecule that the method binds by under 3kT. They haven't been checked against measurements, and aren't rates of growth or etching.", "tables": [{"of": "From the gas over the saddle. It's for a free site and an ideal gas at 1 Torr, and holds while adsorbed molecules mostly desorb again. None is given where they would mostly fill the site. ", "rates": [{"celsius": 25, "log10_per_second": {"r²SCAN+rVV10": -11.9, "CCSD(T) on a cluster": -15.9, "HSE06-D3(BJ)": -12.0, "rev-vdW-DF2": -11.2, "RPBE": -23.0, "ωB97M-V on a cluster": -15.6}, "spread_in_decades": 4.7}, {"celsius": 250, "log10_per_second": {"r²SCAN+rVV10": -5.9, "CCSD(T) on a cluster": -8.2, "HSE06-D3(BJ)": -6.0, "rev-vdW-DF2": -5.5, "RPBE": -12.2, "ωB97M-V on a cluster": -8.0}, "spread_in_decades": 2.7}, {"celsius": 600, "log10_per_second": {"r²SCAN+rVV10": -2.5, "CCSD(T) on a cluster": -3.9, "HSE06-D3(BJ)": -2.6, "rev-vdW-DF2": -2.3, "RPBE": -6.3, "ωB97M-V on a cluster": -3.8}, "spread_in_decades": 1.6}]}, {"of": "From the adsorbed complex over the saddle. The molecule can desorb instead, so this doesn't rank gases by how readily they react. ", "rates": [{"celsius": 25, "log10_per_second": {"r²SCAN+rVV10": -7.5, "CCSD(T) on a cluster": -11.1, "HSE06-D3(BJ)": -8.0, "rev-vdW-DF2": -6.1, "RPBE": null, "ωB97M-V on a cluster": -10.8}, "spread_in_decades": 5.0}, {"celsius": 250, "log10_per_second": {"r²SCAN+rVV10": 0.7, "CCSD(T) on a cluster": -1.3, "HSE06-D3(BJ)": 0.4, "rev-vdW-DF2": 1.5, "RPBE": null, "ωB97M-V on a cluster": -1.1}, "spread_in_decades": 2.8}, {"celsius": 600, "log10_per_second": {"r²SCAN+rVV10": 5.1, "CCSD(T) on a cluster": 3.9, "HSE06-D3(BJ)": 5.0, "rev-vdW-DF2": 5.6, "RPBE": null, "ωB97M-V on a cluster": 4.0}, "spread_in_decades": 1.7}]}, {"of": "Backwards from the path's end over the saddle. The molecule can desorb instead, so this doesn't rank gases by how readily they react.", "rates": [{"celsius": 25, "log10_per_second": {"r²SCAN+rVV10": -6.7, "CCSD(T) on a cluster": -10.0, "HSE06-D3(BJ)": -7.9, "rev-vdW-DF2": -5.4, "RPBE": null, "ωB97M-V on a cluster": -10.0}, "spread_in_decades": 4.6}, {"celsius": 250, "log10_per_second": {"r²SCAN+rVV10": 1.5, "CCSD(T) on a cluster": -0.4, "HSE06-D3(BJ)": 0.8, "rev-vdW-DF2": 2.2, "RPBE": null, "ωB97M-V on a cluster": -0.3}, "spread_in_decades": 2.6}, {"celsius": 600, "log10_per_second": {"r²SCAN+rVV10": 5.9, "CCSD(T) on a cluster": 4.8, "HSE06-D3(BJ)": 5.5, "rev-vdW-DF2": 6.4, "RPBE": null, "ωB97M-V on a cluster": 4.8}, "spread_in_decades": 1.6}]}]}, "notes": ["The search met a form of the surface 0.13 eV below the one that it began from, and energies count from the lower. A state that doesn't share that form may be too high by about as much.", "A separate search over sites and conformers found no product of this equation alone that lies more than 0.05 eV below this path's."], "states": {"about": "All of these are r²SCAN+rVV10's, unless a key names another method. An atom's number is its place in the cell, and a bonded neighbour is any atom within about 1.3 times the sum of the covalent radii, which at a saddle can be a mere contact. Energies count from the surface before the step, with any arriving gas far away. An imaginary wavenumber is from DFT's curvature along a direction that the optimiser's model gave, so its size is roughly a lower limit. Stiff vibrations are the harmonic ones above 1300 cm⁻¹, of the atoms around the reacting bonds alone. A slab's gap and edges are those of the whole thin slab at its k-points, surface states and underside included, so they aren't the material's own. Where a molecule has no bound empty level, its LUMO is a state of its box. The dipole is the whole cell's, and is positive where its positive end is on top. Bader's charges are from VASP's smooth valence density, in basins that critic2 found, and in tests lay up to 0.23 e from those of our DFT code (about 6% of Si's, and 10% of H's). ", "in_order": [{"state": "the surface before the step", "is": "a minimum", "lengths_Å": {"Si85–N94": 1.74}, "bonded_neighbours_Å": {"Si85": "F157 1.61, F160 1.62, F158 1.64, N94 1.74, N148 2.06", "N94": "Si91 1.72, Si85 1.74, Si88 1.74"}, "bader_charges_e": {"Si85": 3.23, "N94": -2.29}, "gap_eV": {"r²SCAN+rVV10": 4.06, "HSE06-D3(BJ)": 4.61}, "band_edges_from_the_vacuum_eV": {"r²SCAN+rVV10": {"highest_filled": -4.98, "lowest_empty": -0.92}, "HSE06-D3(BJ)": {"highest_filled": -5.58, "lowest_empty": -0.98}}, "dipole_e_Å": 0.15}, {"state": "the arriving gas", "is": "a molecule of H₂S", "lengths_Å": {"S162–H163": 1.34}, "stiff_vibrations_per_cm": [2692, 2705], "bonded_neighbours_Å": {"S162": "H163 1.34, H164 1.34", "H163": "S162 1.34"}, "bader_charges_e": {"S162": 0.12, "H163": -0.06}, "homo_lumo_gap_eV": {"r²SCAN+rVV10": 6.15, "HSE06-D3(BJ)": 6.45}}, {"state": "the adsorbed complex", "is": "a minimum off the path, the lowest that was found with the gas whole, which may lie at another site", "energy_eV": -0.37, "lengths_Å": {"S162–H163": 1.34, "H164–N139": 2.15, "S162–N150": 3.37}, "stiff_vibrations_per_cm": [2482, 2677], "bonded_neighbours_Å": {"N139": "H145 1.01, H143 1.01, Si88 1.73", "N150": "H153 1.01, H156 1.01, Si93 1.73", "S162": "H163 1.34, H164 1.36", "H163": "S162 1.34", "H164": "S162 1.36"}, "bader_charges_e": {"N139": -1.67, "N150": -1.65, "S162": 0.0, "H163": -0.05, "H164": 0.02, "sum over the atoms from the gas": -0.03}, "gap_eV": {"r²SCAN+rVV10": 4.14, "HSE06-D3(BJ)": 4.71}, "dipole_e_Å": 0.0}, {"state": "the path's start", "is": "a minimum", "energy_eV": -0.19, "lengths_Å": {"Si85–S162": 4.16, "N94–H163": 4.46, "S162–H163": 1.34, "Si85–N94": 1.69}, "other_bonds_since_the_reactants": "Si85–N148 parted"}, {"state": "the saddle", "is": "a saddle", "energy_eV": 0.83, "lengths_Å": {"Si85–S162": 3.47, "N94–H163": 1.31, "S162–H163": 1.72, "Si85–N94": 1.86}, "angles_deg": {"H163–S162–Si85": 37, "N94–Si85–S162": 60, "S162–H163–N94": 166, "Si85–N94–H163": 94}, "imaginary_wavenumber_per_cm": 991, "stiff_vibrations_per_cm": [1369, 2698], "bonded_neighbours_Å": {"Si85": "F160 1.61, F158 1.61, F157 1.63, N94 1.86, N139 1.94", "N94": "H163 1.31, Si88 1.79, Si91 1.85, Si85 1.86", "S162": "H164 1.34, H163 1.72", "H163": "N94 1.31, S162 1.72"}, "bader_charges_e": {"Si85": 3.22, "N94": -2.12, "S162": -0.49, "H163": 0.37}, "gap_eV": {"r²SCAN+rVV10": 4.26, "HSE06-D3(BJ)": 4.83}, "dipole_e_Å": -0.11, "other_bonds_since_the_reactants": "Si85–N139 formed, and Si85–N148 parted"}, {"state": "the path's end", "is": "a minimum", "energy_eV": -0.44, "lengths_Å": {"Si85–S162": 2.17, "N94–H163": 1.01, "S162–H163": 2.91, "Si85–N94": 3.58}, "stiff_vibrations_per_cm": [2691, 3521], "bonded_neighbours_Å": {"Si85": "F158 1.61, F160 1.62, F157 1.63, N139 1.96, S162 2.17", "N94": "H163 1.01, Si88 1.70, Si91 1.73", "S162": "H164 1.34, Si85 2.17", "H163": "N94 1.01"}, "bader_charges_e": {"Si85": 3.15, "N94": -1.99, "S162": -0.67, "H163": 0.45}, "gap_eV": {"r²SCAN+rVV10": 4.17, "HSE06-D3(BJ)": 4.76}, "dipole_e_Å": -0.13, "other_bonds_since_the_reactants": "Si85–N139 formed, and Si85–N148 parted"}, {"state": "the surface after the step", "is": "a minimum", "lengths_Å": {"N94–H163": 1.01}, "stiff_vibrations_per_cm": [3580], "bonded_neighbours_Å": {"N94": "H163 1.01, Si91 1.71, Si88 1.72", "H163": "N94 1.01"}, "bader_charges_e": {"N94": -1.99, "H163": 0.44}, "gap_eV": {"r²SCAN+rVV10": 3.75, "HSE06-D3(BJ)": 4.2}, "band_edges_from_the_vacuum_eV": {"r²SCAN+rVV10": {"highest_filled": -4.33, "lowest_empty": -0.57}, "HSE06-D3(BJ)": {"highest_filled": -4.94, "lowest_empty": -0.74}}, "dipole_e_Å": 0.7}, {"state": "the leaving gas", "is": "a molecule of SiHSF₃", "lengths_Å": {"Si85–S162": 2.09}, "stiff_vibrations_per_cm": [2667], "bonded_neighbours_Å": {"Si85": "F157 1.57, F160 1.57, F158 1.57, S162 2.09", "S162": "H164 1.34, Si85 2.09"}, "bader_charges_e": {"Si85": 3.14, "S162": -0.62}, "homo_lumo_gap_eV": {"r²SCAN+rVV10": 6.65, "HSE06-D3(BJ)": 7.2}}]}, "structures": {"about": "Positions in Å of the reacting groups and the atoms that hold them, with the vacuum along +z. The minima and saddles are r²SCAN+rVV10's. The slab is periodic in its plane, so two bonded atoms may be printed a cell apart.", "the path's start": "Si85 2.10 3.42 15.17; Si88 3.98 4.04 13.09; Si91 1.13 5.20 13.08; N94 2.29 3.97 13.58; N139 4.72 4.64 14.51; F157 0.66 2.87 15.58; F158 3.01 2.14 15.41; F160 2.49 4.42 16.34; S162 0.88 -0.32 16.51; H163 1.43 -0.06 15.31; H164 1.38 0.79 17.07", "the saddle": "Si85 3.13 4.62 15.49; Si88 3.99 4.00 13.00; Si91 1.12 5.24 13.15; N94 2.41 4.11 13.85; N139 4.77 4.67 14.47; F157 1.76 4.44 16.35; F158 3.93 3.65 16.49; F160 3.22 6.22 15.71; S162 2.00 1.37 15.03; H163 2.08 2.91 14.26; H164 2.21 1.93 16.23", "the path's end": "Si85 4.16 4.90 16.28; Si88 3.96 3.98 13.03; Si91 1.15 5.21 13.06; N94 2.30 3.96 13.36; N139 4.87 4.60 14.48; F157 3.53 5.12 17.77; F158 5.62 5.46 16.65; F160 3.19 6.03 15.61; S162 3.74 2.78 16.29; H163 2.01 3.23 14.00; H164 3.28 2.69 17.55"}, "notes_on_the_results": {"doubts": ["By the path's start, Si85–N148 parted too. The equation doesn't show that, and the energies include it."]}, "run_times": ["search for the lowest product with the learned potential PET-MAD and D3(BJ), 4 runs (159 to 164 atoms): 529 to 945 s each on 16 vCPUs (AMD EPYC, Intel Xeon).", "relaxations with the learned potential PET-MAD and D3(BJ) (161 atoms): 590 s on 8 vCPUs (Intel Xeon).", "search for the step's paths with the learned potential PET-MAD and D3(BJ) (164 atoms): 7,920 s on 16 vCPUs (AMD EPYC).", "starts for a second search with the learned potential PET-MAD and D3(BJ) (164 atoms): 493 s on 8 vCPUs (AMD EPYC).", "searches for saddles and their ends with a learned potential, and not DFT (164 atoms): 85 s on one shared H100.", "single points on a second search's paths with the learned potential PET-MAD and D3(BJ) (164 atoms): 479 s on 4 vCPUs (AMD EPYC).", "first guesses at the step's saddles with the learned potential PET-MAD and D3(BJ) (164 atoms): 668 s on 16 vCPUs (AMD EPYC).", "relaxations with a learned potential, and not DFT (158 atoms): 47 s on one shared H100.", "checks of the proposed structures with the learned potential PET-MAD and D3(BJ) (164 atoms): 71 s on 8 vCPUs (AMD EPYC).", "single points of a molecule or a capped cluster in HSE06-D3(BJ), ωB97M-V, r²SCAN+rVV10, in a triple-zeta basis, in PySCF, 7 runs (3 to 20 atoms): 10 to 207 s each on 8 vCPUs (AMD EPYC, Intel Xeon).", "CCSD(T) of a molecule or a capped cluster in a triple-zeta basis, with MP2 in a quadruple-zeta one, in PySCF, 4 runs (17 to 20 atoms): 530 to 1,377 s each on 16 vCPUs (AMD EPYC, Intel Xeon).", "CCSD(T) of a molecule or a capped cluster in a triple-zeta basis, with MP2 in a quadruple-zeta one, in PySCF, 3 runs (3 to 14 atoms): 8 to 68 s each on 8 vCPUs (AMD EPYC, Intel Xeon)."]}